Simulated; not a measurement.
{"formula": "SrPbGeS4", "space_group": "P2_1/m", "property": "refractive index and optical absorption", "method": {"name": "r²SCAN+rVV10 by independent particles, moved to HSE06's gap, without excitons, local fields, phonons or spin–orbit coupling", "program": "dft", "known_error": "In our tests on 54 crystals with direct gaps over 1.2 eV, it missed the refractive index measured below the gap by 3% on average, while Abbe numbers were about a quarter too high, and absorption near the edge was often only half the measured."}, "notes": ["If p, d or f levels of Pb form a band edge, spin–orbit coupling mixes them, which can brighten a weak or forbidden transition, though not one that parity forbids, and can shrink the spread between polarisations.", "The onsets share the error of HSE06's gap. In our tests on 56 compounds of Tl, Pb or Bi, HSE06 without spin–orbit coupling missed the measured gap by 0.5 eV on average, and was usually too wide.", "Coordinates of k are in the reciprocal axes of the conventional cell.", "The remaining notes are on the crystal's structure and ground state.", "The gap in r²SCAN+rVV10 is typically 20 to 30% too narrow, by our tests.", "With spin–orbit coupling a gap in r²SCAN+rVV10 is usually too narrow, so it needn't be nearer the real one than the gap without."], "caution": "Some of these results are doubtful; see the notes after them.", "structure": {"cell": {"a": 6.741, "b": 6.606, "c": 8.149, "beta": 108.02}, "sites": [["Sr", "2e", 0.2309, 0.25, 0.0571], ["Pb", "2e", 0.2468, 0.25, 0.564], ["Ge", "2e", 0.7703, 0.25, 0.2032], ["S", "2e", 0.5834, 0.25, 0.38], ["S", "2e", 0.605, 0.25, 0.9242], ["S", "4f", 0.0039, 0.0049, 0.7354]], "relaxed_in": "r²SCAN+rVV10", "starting_structure": "a calculated one from the Alexandria database"}, "values": {"refractive_index_at_long_wavelengths": 2.52, "electronic_permittivity": 6.35, "refractive_index_at_589_nm": 2.69, "refractive_index_at_589_nm_by_polarisation": {"at 4° from a": 2.65, "along b": 2.66, "nearly perpendicular to the ab plane": 2.76}, "birefringence_at_long_wavelengths": 0.096, "birefringence_at_589_nm": 0.115, "abbe_number": null, "onset_of_direct_absorption_at_1_per_μm_eV": 3.1, "onset_above_band_gap_eV": 0.47, "onset_of_direct_absorption_at_10_per_μm_eV": 3.51, "direct_absorption_at_589_nm_per_μm": 0, "efficiency_of_an_ideal_solar_cell_0.5_μm_thick_by_direct_absorption_percent": 4.8}, "ground_state": {"method": "r²SCAN+rVV10", "program": "dft", "energy_above_hull_meV_per_atom": 20, "magnetic_order": "none"}, "notes_on_the_results": {"notes": ["Every transition is moved up by 0.56 eV, which makes the least direct gap 2.66 eV, as in HSE06. The band gap in HSE06 is 2.63 eV, and without phonons nothing is absorbed between the two.", "The transition across r²SCAN+rVV10's least direct gap, at a point near k = (0.08, 0, −0.01), is weak: its Kane energy 2|p|²/m is 0.13 eV, as a mean over polarisations. The first transition at that point whose mean Kane energy is 1 eV or more lies 0.67 eV higher.", "Direct absorption that is under 1 per μm, but can still matter in a thick piece, begins at the least direct gap of 2.66 eV.", "Some polarisation reaches 1 per μm at 2.83 eV, and at 3.25 eV all of them do, a spread of 0.42 eV. The first polarisation lies along b and the last along c, 90° apart.", "Up to 10 eV, the mean ε₂, smoothed by 0.1 eV, has peaks of 10 at 4.9 eV and 9.7 at 6.2 eV.", "The mean index rises by 0.1520 from 656 to 486 nm, for an Abbe number of 11.1, which doesn't count, since the crystal absorbs at or near those wavelengths.", "Sunlight (AM1.5G) offers 4.7 mA/cm² above the band gap of 2.63 eV, of which a film 500 nm thick on a mirror, with no reflection at its front, absorbs 2.3. With only the radiative loss of a perfect absorber with that gap, a film's efficiency would be 4.8%.", "Spin–orbit coupling, which is left out, narrows the least direct gap by 0.26 eV, and may move the onsets by as much."]}, "run_times": {"this_property": ["HSE06 single point with band energies (14 atoms, 24 k-points, bands at 6 k-points): 16 s on 16 vCPUs (Intel Xeon).", "r²SCAN+rVV10 single point with independent-particle optics (14 atoms, 60 k-points, 30-point k-mesh for the optics, 136 bands, k·p interpolation between the k-points): 2.1 min on 4 vCPUs (Intel Xeon).", "r²SCAN+rVV10 single point with independent-particle optics (14 atoms, 60 k-points, 1 k-point for the optics, 35 empty bands): 45 s on 4 vCPUs (Intel Xeon).", "Together these used 16 vCPU-minutes."]}}